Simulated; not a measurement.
{"formula": "ZrTi2InC", "space_group": "P4/mmm", "property": "electric field gradients and quadrupole couplings", "method": {"name": "r²SCAN", "program": "dft", "known_error": "In our tests on 74 crystals, none a known magnet or with a U, 83 quadrupole couplings lay typically 10% from the measured ones, but small ones can be far off, and in four salts with nearly degenerate d orbitals Fe's Mössbauer splittings were mostly 1.6 to 3 times too large."}, "notes": ["The gradients are for atoms at rest. Vzz is the tensor's principal value of largest size. A coupling is the size of eQVzz/h, for the isotope's tabulated quadrupole moment Q (Stone, IAEA, INDC(NDS)-0833, 2021).", "Spin–orbit coupling is left out, which can move the gradients at and beside In. In our tests it moved some heavy elements' by next to nothing, and Bi's in Bi₂Se₃ by over half.", "The gradients are those of the magnetic state, whose order, uneven filling of the orbitals or slight distortion can give a site a gradient or an asymmetry that the structure's symmetry forbids. Where it makes a site's atoms differ, the largest is given. An NQR line leaves out the hyperfine field of that order, which would split it."], "caution": "Some of these results are doubtful; see the notes after them.", "structure": {"cell": {"a": 4.25, "c": 4.585}, "sites": [["Zr", "1a", 0, 0, 0], ["Ti", "2e", 0, 0.5, 0.5], ["In", "1c", 0.5, 0.5, 0], ["C", "1b", 0, 0, 0.5]], "relaxed_in": "r²SCAN", "starting_structure": "a calculated one from the Alexandria database"}, "values": {"sites": {"Zr": {"Vzz_1e21_V_per_m2": -19.3, "asymmetry": 0.0, "isotope": "91Zr", "quadrupole_coupling_size_MHz": 82.2, "highest_NQR_line_MHz": 24.7}, "Ti": {"Vzz_1e21_V_per_m2": -11.7, "asymmetry": 0.24, "isotope": "49Ti", "quadrupole_coupling_size_MHz": 69.7, "highest_NQR_line_MHz": 14.8}, "In": {"Vzz_1e21_V_per_m2": 4.28, "asymmetry": 0.0, "Vzz_axis": "along c", "isotope": "115In", "quadrupole_coupling_size_MHz": 79.9, "highest_NQR_line_MHz": 13.3}, "C": {"Vzz_1e21_V_per_m2": 0.38, "asymmetry": 0.0}}}, "ground_state": {"method": "r²SCAN", "program": "dft", "energy_above_hull_meV_per_atom": 27, "magnetic_order": "ferromagnetic", "kind_of_order_is_decided_in_this_method": false}, "notes_on_the_results": {"notes": ["By Löwdin's projections, In's p orbital along the axis of Vzz holds 0.94 electrons, and the two across it 0.92 each on average. These counts move charge from anions to cations, so they compare only between sites with like neighbours, and to about 0.03 electron. In our tests an imbalance of under 0.2 electron followed the gradient poorly.", "At Zr, Ti and C, a coarser mesh of k-points may change the gradient by up to a quarter, or by 0.04 × 10²¹ V/m² where it is small.", "The remaining notes are on the crystal's structure and ground state.", "The magnetic order is undecided, since the lowest states are too close to rank with confidence. DFT often gives a metal weak moments that the real one lacks, so this one's may not be real."]}, "run_times": {"this_property": ["r²SCAN single point with electric field gradients (5 atoms, 4,704 k-points, spin-polarised): 38 s on 16 vCPUs (AMD EPYC).", "r²SCAN single point with electric field gradients (5 atoms, 2,178 k-points, spin-polarised): 52 s on 4 vCPUs (AMD EPYC).", "r²SCAN single point (5 atoms, 1,024 k-points, spin-polarised): 46 s on 4 vCPUs (AMD EPYC).", "Together these used 17 vCPU-minutes."]}}